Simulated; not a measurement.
{"material": "amorphous SiO₂/largely crystalline HfO₂ with an oxide layer of 50% Al and 50% Bi", "family": "dipole layers between amorphous silica and largely crystalline hafnia", "design": {"dopant": "Bi", "codopant": "Al", "share": 50}, "added_cations_1e14_per_cm2": {"Al": 3.63, "Bi": 3.63}, "method": "Learned potentials made this structure. NEP89 quenched the two films, and PET-MAD relaxed them, and then, with every mass set to 25 u, melted the middle of the stack at 5000 K, held it at 3200 K for 4.5 ps, cooled it to 1400 K in 9 ps and then to 100 K, and relaxed it. r²SCAN at 500 eV (PAW, Γ point, dipole correction) then relaxed it for up to 12 steps, towards 0.12 eV/Å. Atoms tagged 0 stayed where the potentials put them, and those tagged 2 moved as one body. The undoped stacks' and crystalline oxides' values were calculated beforehand in the DFT code, with the same PAW files. A threshold shift is the vacuum step of a blank, which is the same stack with a layer of HfO₂, less this stack's.", "check_against_measurements": "This method missed its check: for six elements, differences between mean shifts were 0.32 V off, where 0.25 was allowed and predicting no change gives 0.44. That supports a large change's direction, and not its size. The other quantities are unchecked. Measured with Al alone, in other stacks: +40 mV for each 10¹⁴/cm² (Suarez-Segovia et al., IEEE Electron Device Letters), and +0.12 V for 0.56 nm of its oxide (Zheng et al., IEEE Transactions on Electron Devices, 2022). No measured shift was compared for Bi.", "limits": "There is no silicon channel, gate metal or fixed charge, and the layer was put at the interface by hand. The potentials have no explicit long-range electrostatics. PET-MAD's energies favour large dipoles more than r²SCAN's do, so it probably exaggerates differences between layers. The slab's free faces can set its gap. The melt's height is fixed by an assumed volume for each oxide, which the added thickness mostly repeats.", "note": "This is one small glass. Its step scatters from glass to glass by 0.6 to 1.2 V, depending on the layer, so only the mean of many is a prediction. A state's shares are as the DFT code divides it among the atoms, and another division would give other shares.", "zero_of_the_shifts": "The blank only adds HfO₂ to HfO₂, which should shift nothing, yet its vacuum step lies 0.26 ± 0.05 V from that of the stack with no layer, for an unknown cause. So the zero of these shifts is unsure by about that much, and those from the blank were mostly more negative than the measured ones.", "threshold_shift_of_all_cells_V": {"mean": -0.333, "standard_error": 0.073, "cells": 126, "mean_from_the_stack_with_no_layer": -0.07}, "r2SCAN": {"vacuum_step_hafnia_less_silica_eV": -0.314, "slab_gap_eV": 3.705, "highest_filled_state_shares": {"Si": 0.0, "O": 0.95, "Hf": 0.03, "Bi": 0.01, "Al": 0.0}, "lowest_empty_state_shares": {"Si": 0.02, "O": 0.43, "Hf": 0.01, "Bi": 0.53, "Al": 0.01}, "threshold_shift_V": -1.079, "largest_force_left_eV_per_angstrom": 0.11, "dopants": {"Al": {"effective_coordination_number": 4.16, "oxygen_bond_angstrom": 1.791, "share_of_its_oxygens_on_Si": 0.0, "share_of_its_oxygens_on_Hf": 0.8}, "Bi": {"effective_coordination_number": 3.12, "oxygen_bond_angstrom": 2.107, "share_of_its_oxygens_on_Si": 0.15, "share_of_its_oxygens_on_Hf": 0.69}}, "Si_O_Si_bridges": 47, "oxygens_on_one_Si": 2, "O_O_bonds": 0}, "structure_from_the_learned_potentials": {"cell_angstrom": [10.5, 10.5, 29.0], "elements": "Si O O O O O O O O O Si Si O Si O O O O O Si O O Si Si Si O O Si O O O O O Si Si Si Si O O O Si O Si O O Si O Si O O O O O O O Si Si O O Si O Si Si O O Si O O O O O Si Hf Hf O Hf Hf O O O Hf O Hf O O O O O O O O O O O Hf Hf O O O O O O O O O O O Hf O O O Hf O Hf Hf O Hf O O Hf O Hf Hf O O Hf O O Hf O O Hf Hf O Hf O O O Hf O Hf O O Hf O Bi O O Bi Al O Al O Al O O Bi O O O Bi O O Al", "tags": "01001000000011111010000110011010001111010101011010101011001001100001111011121212221222222221112211222112122112121211121212221112211121211112122111111111111111111111", "positions_angstrom": [[1.001, 0.464, 6.209], [0.779, 9.289, 9.924], [0.733, 9.462, 5.582], [10.414, 1.648, 5.867], [2.713, 8.796, 11.756], [9.079, 9.995, 8.546], [3.467, 5.588, 7.421], [7.79, 6.24, 5.221], [2.524, 7.428, 5.596], [0.857, 7.606, 7.534], [3.625, 1.691, 6.672], [9.263, 5.832, 5.803], [9.483, 2.028, 12.24], [4.205, 9.346, 11.541], [4.881, 2.471, 13.319], [7.52, 3.844, 12.109], [7.093, 6.448, 11.648], [1.061, 4.887, 7.77], [0.073, 4.256, 16.405], [0.24, 6.236, 8.163], [2.949, 3.075, 7.159], [9.174, 3.035, 7.9], [0.988, 7.881, 5.931], [8.0, 5.169, 11.299], [2.328, 4.07, 11.188], [4.939, 6.402, 5.272], [7.831, 2.153, 5.843], [0.383, 1.548, 11.561], [0.381, 7.813, 12.012], [4.55, 7.909, 7.353], [4.96, 1.68, 10.44], [6.599, 3.22, 7.9], [0.977, 0.293, 7.814], [2.572, 4.368, 8.033], [7.989, 2.33, 11.679], [0.055, 10.452, 9.06], [0.227, 6.339, 11.31], [7.405, 8.904, 10.388], [10.41, 6.859, 5.211], [5.3, 8.23, 11.975], [3.802, 6.824, 6.388], [7.945, 2.276, 10.061], [9.294, 2.764, 6.277], [7.987, 4.798, 9.703], [5.089, 1.95, 6.005], [6.409, 7.704, 10.916], [2.676, 4.04, 9.602], [7.906, 3.385, 8.877], [1.529, 2.699, 11.633], [3.947, 0.714, 7.906], [4.471, 0.125, 12.479], [9.305, 6.053, 7.428], [0.042, 1.26, 10.007], [6.349, 5.993, 7.383], [1.47, 5.384, 11.594], [5.262, 1.489, 12.085], [7.565, 9.588, 8.876], [6.233, 4.165, 5.446], [0.817, 0.083, 12.21], [6.339, 5.727, 5.776], [6.504, 0.295, 8.651], [4.96, 0.556, 9.199], [1.162, 9.15, 11.479], [2.498, 0.951, 5.761], [7.126, 8.416, 7.857], [6.422, 2.822, 6.313], [9.533, 4.225, 5.551], [0.056, 6.5, 9.723], [5.63, 7.102, 9.641], [3.717, 4.33, 11.916], [4.438, 9.715, 9.974], [5.906, 7.376, 8.088], [1.845, 2.844, 19.595], [8.88, 2.836, 19.681], [9.294, 1.806, 17.702], [8.838, 7.042, 23.36], [5.359, 8.007, 19.708], [1.835, 8.296, 21.776], [3.612, 9.424, 20.173], [1.838, 0.321, 21.971], [3.587, 9.708, 22.26], [5.337, 8.296, 21.778], [7.014, 5.257, 17.623], [0.091, 5.892, 23.784], [3.587, 3.085, 23.731], [8.838, 5.569, 21.974], [0.088, 8.332, 23.733], [5.336, 3.045, 21.775], [7.084, 3.084, 23.73], [7.087, 8.334, 23.736], [3.589, 0.645, 23.784], [1.849, 2.349, 15.266], [3.568, 4.207, 20.117], [6.975, 6.873, 19.8], [3.588, 4.457, 22.26], [0.088, 9.706, 22.262], [9.019, 8.453, 14.8], [7.466, 3.766, 16.298], [0.088, 3.083, 23.729], [7.087, 0.644, 23.789], [1.838, 3.046, 21.775], [6.977, 9.433, 20.063], [0.264, 4.233, 19.927], [3.588, 5.894, 23.787], [7.272, 8.737, 16.913], [8.837, 8.296, 21.778], [5.34, 0.32, 21.97], [0.127, 0.165, 18.467], [5.311, 4.155, 18.118], [5.336, 5.571, 21.971], [3.561, 1.688, 19.917], [7.087, 9.707, 22.264], [0.121, 1.651, 19.902], [1.839, 7.041, 23.358], [5.47, 2.802, 19.673], [9.447, 5.563, 11.878], [7.016, 0.042, 18.045], [8.837, 0.32, 21.975], [6.665, 0.597, 16.115], [5.338, 1.792, 23.358], [8.594, 6.73, 17.949], [8.837, 1.792, 23.36], [5.337, 7.042, 23.36], [7.086, 5.895, 23.784], [5.225, 1.426, 18.109], [3.546, 0.171, 18.555], [7.059, 6.448, 15.91], [0.088, 0.644, 23.785], [1.839, 1.793, 23.358], [10.442, 6.99, 19.72], [0.16, 9.45, 20.164], [1.797, 7.987, 19.692], [7.086, 4.457, 22.26], [3.635, 6.896, 19.929], [0.089, 4.457, 22.259], [0.525, 10.352, 16.243], [7.256, 1.607, 19.487], [5.17, 6.686, 17.786], [8.639, 8.055, 19.666], [1.84, 5.571, 21.968], [10.471, 5.747, 18.101], [3.584, 8.335, 23.73], [8.837, 3.046, 21.776], [3.62, 5.426, 18.507], [1.879, 9.384, 18.278], [0.514, 8.542, 15.064], [3.563, 0.328, 16.314], [3.05, 4.824, 15.183], [5.124, 1.892, 15.989], [1.806, 3.869, 16.049], [6.886, 1.29, 12.212], [8.518, 7.579, 16.27], [10.372, 7.163, 16.511], [9.095, 3.29, 16.77], [1.83, 1.396, 17.99], [8.834, 4.325, 18.274], [5.515, 8.05, 16.153], [8.89, 9.656, 18.352], [5.17, 9.356, 18.098], [2.327, 3.942, 17.812], [4.567, 4.562, 13.761], [7.082, 4.044, 20.16], [1.9, 6.487, 18.164], [1.902, 0.95, 16.199]]}, "structure_after_r2SCAN": {"cell_angstrom": [10.5, 10.5, 29.0], "elements": "Si O O O O O O O O O Si Si O Si O O O O O Si O O Si Si Si O O Si O O O O O Si Si Si Si O O O Si O Si O O Si O Si O O O O O O O Si Si O O Si O Si Si O O Si O O O O O Si Hf Hf O Hf Hf O O O Hf O Hf O O O O O O O O O O O Hf Hf O O O O O O O O O O O Hf O O O Hf O Hf Hf O Hf O O Hf O Hf Hf O O Hf O O Hf O O Hf Hf O Hf O O O Hf O Hf O O Hf O Bi O O Bi Al O Al O Al O O Bi O O O Bi O O Al", "tags": "01001000000011111010000110011010001111010101011010101011001001100001111011121212221222222221112211222112122112121211121212221112211121211112122111111111111111111111", "positions_angstrom": [[1.001, 0.464, 6.209], [0.779, 9.283, 9.912], [0.733, 9.462, 5.582], [10.414, 1.648, 5.867], [2.711, 8.763, 11.725], [9.079, 9.995, 8.546], [3.467, 5.588, 7.421], [7.79, 6.24, 5.221], [2.524, 7.428, 5.596], [0.857, 7.606, 7.534], [3.625, 1.691, 6.672], [9.263, 5.832, 5.803], [9.501, 2.002, 12.233], [4.212, 9.278, 11.502], [5.002, 2.368, 13.237], [7.523, 3.794, 12.098], [7.146, 6.428, 11.658], [1.061, 4.887, 7.77], [0.544, 3.122, 16.114], [0.24, 6.236, 8.163], [2.949, 3.075, 7.159], [9.174, 3.035, 7.9], [0.988, 7.881, 5.931], [8.027, 5.127, 11.305], [2.358, 4.072, 11.197], [4.939, 6.402, 5.272], [7.831, 2.153, 5.843], [0.406, 1.542, 11.55], [0.381, 7.802, 11.982], [4.55, 7.909, 7.353], [4.963, 1.638, 10.407], [6.599, 3.22, 7.9], [0.977, 0.293, 7.814], [2.572, 4.368, 8.033], [8.015, 2.286, 11.66], [0.056, 10.45, 9.062], [0.246, 6.319, 11.31], [7.402, 8.887, 10.382], [10.41, 6.859, 5.211], [5.289, 8.15, 11.938], [3.802, 6.824, 6.388], [7.965, 2.263, 10.042], [9.294, 2.764, 6.277], [7.98, 4.791, 9.703], [5.089, 1.95, 6.005], [6.436, 7.662, 10.909], [2.685, 4.048, 9.601], [7.906, 3.385, 8.877], [1.519, 2.721, 11.623], [3.947, 0.714, 7.906], [4.529, 0.044, 12.433], [9.305, 6.053, 7.428], [0.058, 1.266, 9.993], [6.349, 5.993, 7.383], [1.531, 5.412, 11.604], [5.32, 1.392, 12.018], [7.565, 9.588, 8.876], [6.233, 4.165, 5.446], [0.854, 0.086, 12.174], [6.339, 5.727, 5.776], [6.504, 0.295, 8.651], [4.956, 0.517, 9.183], [1.159, 9.141, 11.47], [2.498, 0.951, 5.761], [7.126, 8.416, 7.857], [6.422, 2.822, 6.313], [9.533, 4.225, 5.551], [0.066, 6.482, 9.722], [5.662, 7.056, 9.633], [3.747, 4.267, 11.93], [4.441, 9.662, 9.935], [5.906, 7.376, 8.088], [2.457, 1.722, 19.331], [9.481, 1.684, 19.42], [9.816, 0.63, 17.429], [9.468, 5.903, 23.077], [5.962, 6.905, 19.417], [2.464, 7.157, 21.492], [4.251, 8.313, 19.861], [2.468, -0.818, 21.687], [4.217, 8.569, 21.976], [5.967, 7.157, 21.494], [7.593, 4.176, 17.459], [0.72, 4.753, 23.5], [4.217, 1.946, 23.447], [9.467, 4.43, 21.691], [0.717, 7.193, 23.449], [5.966, 1.907, 21.491], [7.713, 1.945, 23.447], [7.717, 7.196, 23.452], [4.218, -0.494, 23.501], [2.512, 1.363, 15.016], [4.176, 3.084, 19.832], [7.555, 5.713, 19.434], [4.218, 3.318, 21.976], [0.717, 8.568, 21.979], [9.703, 7.285, 14.577], [7.928, 2.548, 16.146], [0.718, 1.945, 23.445], [7.716, -0.494, 23.506], [2.468, 1.908, 21.491], [7.618, 8.276, 19.778], [0.862, 3.12, 19.685], [4.218, 4.755, 23.503], [7.961, 7.61, 16.687], [9.466, 7.157, 21.494], [5.969, -0.818, 21.687], [0.787, -0.953, 18.163], [5.861, 3.069, 17.848], [5.966, 4.432, 21.688], [4.191, 0.568, 19.6], [7.717, 8.568, 21.981], [0.739, 0.534, 19.593], [2.469, 5.902, 23.074], [6.066, 1.705, 19.399], [9.496, 5.472, 11.844], [7.744, -1.04, 17.768], [9.466, -0.819, 21.692], [7.39, -0.505, 15.846], [5.968, 0.653, 23.074], [9.245, 5.564, 17.712], [9.467, 0.654, 23.076], [5.967, 5.903, 23.077], [7.716, 4.756, 23.501], [5.912, 0.356, 17.812], [4.197, -0.922, 18.215], [7.693, 5.307, 15.713], [0.718, -0.494, 23.501], [2.468, 0.655, 23.074], [11.056, 5.876, 19.482], [0.841, 8.348, 19.871], [2.424, 6.904, 19.414], [7.716, 3.319, 21.976], [4.265, 5.771, 19.67], [0.718, 3.319, 21.975], [1.21, 9.292, 15.926], [7.864, 0.465, 19.291], [5.729, 5.61, 17.487], [9.255, 6.905, 19.386], [2.47, 4.433, 21.684], [11.105, 4.579, 17.917], [4.213, 7.196, 23.446], [9.466, 1.907, 21.492], [4.189, 4.34, 18.234], [2.536, 8.281, 17.961], [1.198, 7.4, 14.886], [4.243, -0.686, 16.034], [3.348, 4.107, 15.191], [5.948, 0.918, 15.747], [2.28, 2.839, 15.832], [6.948, 1.177, 12.134], [9.185, 6.412, 16.042], [11.033, 6.054, 16.332], [9.606, 2.143, 16.525], [2.464, 0.316, 17.692], [9.42, 3.169, 18.025], [6.186, 7.012, 15.911], [9.569, 8.514, 18.099], [5.836, 8.275, 17.797], [2.771, 2.903, 17.598], [4.746, 4.349, 13.72], [7.679, 2.939, 19.857], [2.495, 5.419, 17.946], [2.589, -0.078, 15.892]]}, "run_times": ["melt and quench of 2 cells with the learned potential PET-MAD, 64 runs (164 atoms): 3,528 to 5,524 s each on 4 vCPUs (AMD EPYC).", "r²SCAN relaxation, 128 runs (164 atoms): 132 to 892 s each on 16 vCPUs (AMD EPYC, Intel Xeon).", "HSE06 single point, 4 runs (164 atoms): 434 to 742 s each on 16 vCPUs (AMD EPYC, Intel Xeon)."]}